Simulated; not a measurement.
{"material": "amorphous Hf₅₂Si₂₅Zr₂₃ oxide", "family": "amorphous high-κ oxides", "design": {"base": "Hf", "second": "Si", "second_percent": 25, "third": "Zr", "third_percent": 23, "fourth": null, "fourth_percent": 0, "nitrogen": 0}, "nominal_atomic_percent": {"Hf": 17.33, "O": 66.67, "Si": 8.33, "Zr": 7.67}, "method": "One cell of this glass, which learned potentials quenched from the melt and DFT then relaxed. One cell's values scatter about the glass's. Springs kept the hot anions from pairing. So fast a quench leaves more disorder than a real glass has, and the composition may really crystallise or unmix. VASP then calculated the cells in r²SCAN+rVV10 at one k-point, without spin. A cell counts as relaxed if no force is over 0.15 eV/Å. A learned potential proposes how the ions follow a strain or a field, and directions in which it slides are pinned. That can leave one cell's modulus a fifth too high. The moduli are Voigt's averages, an upper bound. Neighbours are counted within 1.32 times the cation's usual distance to its three nearest anions, and their means are over the cations. The mean bond length averages each kind of bond's median. The formation energy is from the elements' crystals and molecules, whose runs had their own cutoff and k-meshes, with no correction. The electrons' responses are plain r²SCAN's. The spectrum is of independent electrons on a finer mesh, with the empty bands raised by HSE06's shift. Tauc's line is fitted where α is 30,000 to 200,000 per cm, and no gap is given where it ends well below the cells' lowest transitions. The index is at 633 nm, from ε∞ in a finite field, with that spectrum's dispersion.", "check_against_measurements": {"summary": "Against measurements on dense films and bulk glasses of oxides and oxynitrides, this method's mean error, and its root-mean-square error in a change, were: density 1% low and 5% (45 cases); Young's modulus 18% low and 21% (29 cases); index 1% high and 3% (34 cases); dielectric constant κ 3% low and 37% (76 cases); Tauc gap 13% low and 23% (31 cases, and 1 with no value). Over amorphous materials of all sorts, they were 1% high and 2% for 50 bond lengths, and 1% high and 13% for 53 coordination numbers. No formation energy or thermal conductivity was compared.", "properties": {"density": {"bar": "met", "least_change_taken_as_resolved": "12%"}, "Young's modulus": {"bar": "missed, with an error in a change of 21% (23% among films), against a bar of 11% and 64% for predicting no change", "least_change_taken_as_resolved": "26%"}, "refractive index": {"bar": "missed, with an error in a change of 4.1% among films, against a bar of 3.5% and 19% for predicting no change", "least_change_taken_as_resolved": "7%"}, "dielectric constant κ": {"bar": "missed, with an error in a change of 37% (45% among films), against a bar of 15% and 90% for predicting no change", "least_change_taken_as_resolved": "57%"}, "Tauc gap": {"bar": "missed, with an error in a change of 23%, against a bar of 9% and 39% for predicting no change", "least_change_taken_as_resolved": "26%"}, "mean bond length": {"bar": "missed, with an error in a change of 2.7% among films, against a bar of 2% and 22% for predicting no change", "least_change_taken_as_resolved": "4%"}, "mean coordination number": {"bar": "missed, with an error in a change of 13% (15% among films), against a bar of 10% and 69% for predicting no change", "least_change_taken_as_resolved": "17%"}}}, "atoms_in_the_cell": {"Hf": 17, "O": 66, "Si": 8, "Zr": 8}, "density_g_per_cm3": 6.585, "youngs_modulus_gpa": 127.127, "mean_coordination": 5.818, "mean_bond_length_angstrom": 2.039, "formation_energy_ev_per_atom": -3.521, "static_dielectric_constant": 14.262, "refractive_index": 1.952, "tauc_gap_ev": 5.402, "bulk_modulus_gpa": 109.136, "shear_modulus_gpa": 48.676, "electronic_dielectric_constant": 3.708, "hse06_gap_between_levels_at_gamma_ev": 5.091, "failures": [], "structure_from_the_learned_potential": {"cubic_cell_side_angstrom": 10.848, "positions_angstrom": {"Hf": [[2.081, 1.839, 7.031], [9.28, 5.982, 0.846], [4.87, 0.27, 8.597], [10.812, 3.987, 9.641], [10.246, 6.699, 3.77], [10.717, 7.237, 8.867], [10.542, 10.436, 0.528], [10.608, 3.311, 2.044], [3.77, 10.697, 4.97], [8.23, 4.248, 4.594], [8.103, 6.942, 6.745], [7.599, 4.027, 10.013], [1.522, 7.127, 0.874], [7.016, 9.903, 5.674], [3.56, 9.871, 1.18], [6.15, 1.1, 1.06], [10.379, 9.914, 6.112]], "O": [[7.828, 0.545, 1.86], [8.641, 8.918, 6.409], [10.544, 7.616, 0.071], [8.865, 7.456, 2.181], [3.489, 0.289, 6.95], [9.809, 3.815, 5.916], [10.672, 8.428, 4.769], [0.353, 0.827, 6.936], [3.87, 9.551, 9.886], [6.632, 2.645, 10.833], [4.525, 6.951, 9.665], [8.701, 9.835, 10.815], [2.931, 10.268, 3.116], [5.15, 9.322, 4.534], [9.399, 3.726, 0.415], [5.185, 2.271, 2.392], [7.807, 9.889, 3.828], [0.946, 5.466, 8.738], [6.029, 1.72, 7.921], [9.964, 9.747, 2.372], [0.578, 3.118, 7.849], [10.47, 1.274, 1.668], [2.124, 3.629, 5.862], [6.191, 7.65, 2.708], [8.658, 6.213, 4.861], [6.683, 7.821, 5.434], [0.702, 8.763, 7.47], [1.943, 7.674, 9.729], [9.453, 4.976, 2.727], [4.81, 4.915, 1.653], [7.294, 5.551, 0.577], [0.12, 0.093, 4.396], [1.388, 3.149, 3.172], [1.916, 6.689, 6.422], [3.198, 0.91, 0.493], [6.185, 0.023, 10.091], [4.462, 5.891, 7.287], [7.527, 2.688, 5.949], [0.542, 5.417, 4.6], [5.437, 10.106, 1.708], [6.03, 4.813, 9.105], [4.824, 3.115, 6.142], [3.585, 7.701, 1.166], [6.317, 4.285, 3.768], [9.177, 2.649, 3.506], [8.963, 8.214, 8.711], [1.282, 2.876, 10.781], [3.8, 3.954, 3.875], [6.946, 5.219, 6.232], [2.726, 1.58, 4.849], [6.665, 7.218, 8.262], [6.191, 9.847, 7.688], [9.383, 5.607, 9.642], [8.992, 3.014, 8.755], [3.381, 8.436, 7.656], [0.553, 5.305, 0.925], [8.793, 0.481, 5.872], [5.745, 0.758, 5.443], [6.72, 8.152, 0.21], [9.985, 6.353, 7.11], [0.879, 0.434, 10.011], [2.282, 9.249, 5.388], [4.52, 6.624, 4.427], [1.426, 9.413, 1.173], [1.095, 7.436, 2.779], [2.947, 1.733, 8.918]], "Si": [[3.405, 8.136, 9.244], [2.071, 1.511, 10.316], [5.069, 3.807, 2.793], [6.052, 2.117, 6.361], [5.585, 7.774, 4.227], [5.448, 6.159, 8.503], [2.47, 3.116, 4.326], [2.084, 8.234, 6.677]], "Zr": [[7.32, 9.089, 9.397], [0.701, 5.072, 6.538], [9.208, 0.628, 3.427], [5.465, 6.676, 1.01], [1.049, 9.422, 3.344], [5.058, 5.044, 5.617], [9.494, 2.233, 6.984], [7.735, 9.132, 1.866]]}}, "structure_relaxed_by_dft": {"cubic_cell_side_angstrom": 10.836, "positions_angstrom": {"Hf": [[2.086, 1.843, 7.02], [9.265, 5.992, 0.848], [4.85, 0.275, 8.588], [10.814, 3.985, 9.632], [10.228, 6.706, 3.766], [10.708, 7.229, 8.86], [10.529, 10.411, 0.525], [10.579, 3.304, 2.042], [3.773, 10.694, 4.962], [8.218, 4.253, 4.59], [8.094, 6.931, 6.742], [7.605, 4.015, 9.999], [1.526, 7.119, 0.881], [7.002, 9.887, 5.674], [3.56, 9.844, 1.186], [6.129, 1.091, 1.06], [10.359, 9.899, 6.116]], "O": [[7.811, 0.543, 1.857], [8.624, 8.9, 6.41], [10.533, 7.62, 0.08], [8.856, 7.456, 2.187], [3.484, 0.285, 6.942], [9.793, 3.815, 5.908], [10.655, 8.427, 4.768], [0.362, 0.817, 6.924], [3.868, 9.536, 9.878], [6.637, 2.644, 0.005], [4.514, 6.935, 9.658], [8.686, 9.838, 10.792], [2.937, 10.254, 3.11], [5.143, 9.308, 4.536], [9.39, 3.733, 0.412], [5.17, 2.254, 2.404], [7.803, 9.882, 3.828], [0.949, 5.463, 8.723], [6.028, 1.715, 7.917], [9.953, 9.734, 2.363], [0.584, 3.109, 7.84], [10.446, 1.269, 1.667], [2.114, 3.625, 5.845], [6.185, 7.631, 2.704], [8.653, 6.209, 4.869], [6.685, 7.802, 5.418], [0.703, 8.744, 7.456], [1.935, 7.668, 9.718], [9.443, 4.982, 2.723], [4.807, 4.901, 1.642], [7.288, 5.548, 0.577], [0.112, 0.099, 4.399], [1.38, 3.137, 3.156], [1.913, 6.682, 6.393], [3.244, 0.91, 0.483], [6.167, 0.027, 10.084], [4.435, 5.866, 7.281], [7.517, 2.695, 5.939], [0.535, 5.404, 4.584], [5.444, 10.073, 1.711], [6.028, 4.801, 9.098], [4.801, 3.104, 6.141], [3.581, 7.693, 1.162], [6.309, 4.275, 3.763], [9.159, 2.656, 3.504], [8.951, 8.202, 8.7], [1.3, 2.882, 10.777], [3.79, 3.956, 3.867], [6.93, 5.21, 6.225], [2.717, 1.577, 4.839], [6.641, 7.207, 8.242], [6.17, 9.836, 7.672], [9.374, 5.602, 9.629], [8.992, 3.008, 8.753], [3.387, 8.421, 7.641], [0.55, 5.304, 0.906], [8.769, 0.475, 5.879], [5.74, 0.761, 5.432], [6.722, 8.137, 0.203], [9.978, 6.345, 7.107], [0.9, 0.445, 10.025], [2.278, 9.25, 5.377], [4.498, 6.615, 4.418], [1.435, 9.401, 1.171], [1.084, 7.434, 2.777], [2.958, 1.744, 8.903]], "Si": [[3.4, 8.124, 9.232], [2.1, 1.523, 10.314], [5.062, 3.797, 2.79], [6.045, 2.119, 6.355], [5.574, 7.761, 4.221], [5.432, 6.139, 8.49], [2.46, 3.112, 4.31], [2.088, 8.227, 6.659]], "Zr": [[7.307, 9.08, 9.381], [0.697, 5.068, 6.518], [9.19, 0.633, 3.424], [5.471, 6.66, 0.998], [1.047, 9.422, 3.344], [5.036, 5.033, 5.605], [9.484, 2.228, 6.975], [7.721, 9.134, 1.865]]}}, "run_times": ["melt and quench on the learned potential PET-MAD-S 1.6 (with VASP's single points, to correct its pressure), 6 runs (99 to 102 atoms): 7,285 to 7,891 s each on 4 vCPUs (AMD EPYC).", "r²SCAN+rVV10 relaxation in VASP, 6 runs (99 to 102 atoms): 333 to 674 s each on 16 vCPUs (AMD EPYC).", "r²SCAN response to a field in VASP, 4 runs (99 to 102 atoms): 1,675 to 2,453 s each on 16 vCPUs (AMD EPYC).", "r²SCAN+rVV10 force constants in VASP, 4 runs (99 to 102 atoms): 459 to 985 s each on 16 vCPUs (AMD EPYC, Intel Xeon).", "r²SCAN+rVV10 elastic constants in VASP, 6 runs (99 to 102 atoms): 785 to 1,317 s each on 16 vCPUs (AMD EPYC, Intel Xeon).", "HSE06 levels in VASP, 4 runs (99 to 102 atoms): 171 to 337 s each on 16 vCPUs (AMD EPYC, Intel Xeon).", "r²SCAN optical spectrum in VASP, 4 runs (99 to 102 atoms): 677 to 1,122 s each on 16 vCPUs (AMD EPYC, Intel Xeon)."]}